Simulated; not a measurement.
{"formula": "Sc2C", "space_group": "P-3m1", "property": "pair of antisites", "of": {"defect": "C and Sc on each other's sites", "ends_as": "another defect, in which an exchanged atom lies far from the site that it was given", "charge": 0}, "method": {"name": "r²SCAN supercell, relaxed in a fixed cell", "program": "dft", "known_error": "It wasn't checked against measurement; in seven tests a larger cell changed it by up to 0.34 eV, and may change it by more where the two atoms aren't neighbours or leave their sites."}, "notes": ["Two nearby atoms of unlike elements, from among C and Sc, were exchanged in an antiferromagnetic supercell of 54 atoms that repeats every 10.0 Å, and all atoms were relaxed in the fixed cell.", "The remaining notes are on the crystal's structure and ground state.", "A real form can lie above another if it is made at high pressure or temperature. DFT can also misrank two forms, as r²SCAN puts rutile above anatase, and hcp Co above bcc."], "caution": "Some of these results are doubtful; see the notes after them.", "structure": {"cell": {"a": 3.338, "c": 5.611}, "sites": [["Sc", "2d", "1/3", "2/3", 0.2185], ["C", "1a", 0, 0, 0]], "relaxed_in": "r²SCAN", "starting_structure": "a calculated one from the Materials Project"}, "values": {"energy_to_exchange_two_nearby_atoms_eV": 8.94}, "ground_state": {"method": "r²SCAN", "program": "dft", "energy_above_hull_meV_per_atom": 26, "magnetic_order": "antiferromagnetic"}, "notes_on_the_results": {"notes": ["The cheapest pair that stays exchanged is C–Sc (4.04 Å), whose exchange takes 8.94 eV.", "The exchanged C ends 1.4 Å from the site that it was given, so the energy is that of what the swap turns into, and not of a plain pair of antisites. The distances that shorten by 0.4 Å or more, to under 3.6 Å, are 1 Sc–Sc from 3.34 to 2.68 Å, 2 Sc–Sc from 3.34 to 2.92 Å, 1 Sc–Sc from 3.70 to 3.00 Å, 1 C–Sc from 3.12 to 2.21 Å, 2 C–C from 2.28 to 1.37 Å, 2 Sc–Sc from 4.04 to 3.23 Å and 10 more, which may include new bonds. Besides, 1 C and 2 Sc move by 0.8 to 1.4 Å.", "It has a net moment of 1.27 μB.", "A learned potential (PET-OMat) gave DFT its first guess. It also pushed the atoms around this pair to look for other minima, and the lowest that it reached in that way led DFT to the form that counts. C–Sc (2.28 Å) doesn't count, since on relaxing one of the two atoms goes back to its own site.", "The remaining notes are on the crystal's structure and ground state.", "The crystal lies 26 meV per atom above another structure of this formula, one built by analogy with a form of Lu₂C, in space group R-3m.", "Only some starts reach its moments, and DFT often gives such a metal moments that the real one lacks, so this one's may not be real."]}, "run_times": {"this_property": ["The learned potential PET-OMat, relaxations of a supercell with an antisite pair, 2 runs (54 atoms, 1 defect position): 29 to 81 s each on 16 vCPUs (AMD EPYC).", "r²SCAN relaxation in a fixed cell, 4 runs (54 atoms, 18 k-points, spin-polarised): from 2.4 min (5 steps) to 6.7 min (20 steps) on 16 vCPUs (AMD EPYC), summing to 19 min.", "r²SCAN single point, 11 runs (spin-polarised): from 61 s (6 atoms, 1,296 k-points) to 10 min (54 atoms, 144 k-points) on 16 vCPUs (AMD EPYC), summing to 29 min.", "r²SCAN single point (6 atoms, 162 k-points, spin-polarised): 27 s on 4 vCPUs (AMD EPYC).", "Together these used 13 vCPU-hours.", "Its runs, timed or not, include those on the perfect crystal."]}}